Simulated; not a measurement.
{"property": "adsorption energy", "adsorbate": "Ta(NMe2)5", "adsorbate_name": "pentakis(dimethylamido)tantalum", "adsorbate_formula": "C10H30N5Ta", "surface": "Ru(0001), with a quarter layer of O in hcp hollows (2×2)", "series": ["Adsorption of compounds of Ta on Ru(0001), with a quarter layer of O in hcp hollows (2×2), changing the ligands", "Adsorption of Ta(NMe2)5 on metals with adsorbed O, changing the metal, with its usual cover of O", "Adsorption of Ta(NMe2)5 on the metals, nitrides and oxides that meet in selective deposition, changing the surface", "Adsorption of Ta(NMe2)5 on Ru(0001), changing how the surface is ended"], "definition": "The energy of the slab with one adsorbate, less those of the relaxed clean slab and the free adsorbate, so that a negative one means binding. It has no zero-point, thermal or spin–orbit term.", "method": "Plane-wave PAW DFT, with a dipole correction and Gaussian smearing of 0.2 eV, extrapolated to none. r²SCAN+rVV10 relaxed the slabs at a cutoff of 570 eV with a shifted 2×2 mesh, and their energies are single points with a shifted 3×3 mesh. rev-vdW-DF2 and vdW-DF2 each relaxed the lowest structure and its references again, with no search of its own (so a looser form may be lower in it) and with the slab scaled to its own lattice, at 510 eV (570 for vdW-DF2). The free adsorbate is in a box, at Γ with 0.01 eV of smearing, relaxed from a conformer that the learned potential OrbMol chose. The DFT code's cutoffs are the middle of a smooth edge, and its single points have its search for lower electronic states. The slab's runs have no spin.", "slab": "The slab was cut from the bulk crystal, with 4 atomic layers. The lowest 2 are held at the bulk's places. Its cell has 64 Ru and 4 O, and one adsorbate on one side, which is 0.99 per nm².", "search": "The learned potential PET-MAD with D3 and another learned potential proposed poses from 240 starts and 48 further moves. DFT took a few steps in 10 trials, and went on to relax 4. The search was for the whole molecule, and didn't look for its reactions, whose products may lie much lower. Starts were put in contact, so a barrier may lie between the gas and a structure here.", "known_errors": "This sort of face wasn't checked against measurements. On others r²SCAN+rVV10 mostly bound small adsorbates too strongly, with mean errors of 23% for atoms, radicals and CO on bare metals, 31% for other molecules there and 41% on bare conducting compounds. Against the RPA on its own structures, on Cu, Ru, Mo and TiN, r²SCAN+rVV10 bound molecules more strongly by 0.42 eV on average (44%, in 38 cases), and atoms and radicals by 0.45 eV (12%, in 17). rev-vdW-DF2 did so by 21% and 13%. In 70 random cases, two searches that were at least as thorough as this one differed by over 0.05 eV in five (by up to 1.2 eV, or about 50%), and in a sixth only one of them found a minimum with the molecule whole. So a lower structure is missed in a few per cent or more. In 25 cases, 1.3 to 2 times the area moved the energy by 0.02 eV on average (1%), and 0.19 at most. On ten metallic faces two more held layers moved CO's and O's energies by 0.06 eV on average (2%), and by 0.13 at most.", "adsorption_energy_eV": {"r²SCAN+rVV10": -2.07, "rev-vdW-DF2": -1.68, "vdW-DF2": -1.32}, "agreement": "The 3 functionals agree on the sign. They span 0.75 eV, or 36% of r²SCAN+rVV10's value.", "log10_of_the_desorption_rate_per_s": {"about": "Only an estimate, which takes the binding energy for the barrier. Its prefactor of 1e16 per second is assumed, and could be off by two or three powers of ten. Each 0.1 eV of error in the energy is about another, and r²SCAN+rVV10 mostly binds too strongly, so the true rate is probably higher, and may lie outside the range. A reaction may come first.", "150 °C": {"r²SCAN+rVV10": -9, "range_over_the_functionals": [-9, 0]}, "300 °C": {"r²SCAN+rVV10": -2, "range_over_the_functionals": [-2, 4]}}, "in_r²SCAN+rVV10": {"geometry": {"about": "A bond here is a distance within 0.4 Å of the sum of two covalent radii, or 0.3 Å with H.", "binding": "2 of its H are each bonded to 1 Ru of the surface.", "bonds_to_the_surface": {"adsorbate H (which had bonds to 1 C) to surface Ru": {"ang": [1.94, 1.97], "bond_index_ICOBI": [0.1, 0.09]}}, "height_of_its_lowest_C_over_the_outermost_O_ang": 1.65, "its_most_changed_bonds_free_and_adsorbed_ang": {"C–H": [[1.102, 1.164], [1.102, 1.16], [1.101, 1.108], [1.091, 1.086]], "Ta–N": [[2.026, 2.06], [2.027, 2.055], [2.042, 2.046], [1.985, 1.981]], "C–N": [[1.444, 1.412], [1.444, 1.418], [1.448, 1.457], [1.448, 1.456]]}, "largest_move_in_the_slab_but_for_H_ang": {"O": 0.03}, "shortest_distance_to_its_periodic_images_ang": 3.63}, "parts_of_the_energy_eV": {"straining_the_slab": 0.03, "straining_the_adsorbate": 0.32, "between_its_periodic_images_without_the_slab": -0.08, "joining_the_two_in_those_shapes": -2.34}, "rVV10's_term_within_the_whole_eV": -1.21, "bader_charges_e": {"net_on_the_adsorbate's_atoms": 0.24, "at_its_closest_bonds_before_and_after": {"adsorbate H (which had bonds to 1 C)": [-0.03, -0.07], "surface Ru": [-0.01, 0.01]}}, "dipole_of_the_free_adsorbate_debye": 0.68, "work_function_clean_and_covered_eV": [5.29, 3.57], "d_band_centre_of_the_clean_site_from_the_fermi_level_eV": {"Ru": -1.64}, "other_relaxed_structures": [{"binding": "Its Ta is bonded to 1 O of the surface; 3 of its H are each bonded to 1 Ru of the surface.", "closest_bonds": ["adsorbate Ta (which had bonds to 5 N) to surface O (which had bonds to 3 Ru), 2.25 Å", "adsorbate H (which had bonds to 1 C) to surface Ru, 1.89 Å"], "energy_from_the_same_zero_eV": -1.98}, {"binding": "Its Ta is bonded to 1 O of the surface; 1 of its N is bonded to 1 Ru of the surface; 1 of its H is bonded to 1 Ru of the surface.", "closest_bonds": ["adsorbate Ta (which had bonds to 5 N) to surface O (which had bonds to 3 Ru), 2.18 Å", "adsorbate N (which had bonds to 2 C and 1 Ta) to surface Ru (which had 1 O among its neighbours), 2.22 Å"], "energy_from_the_same_zero_eV": -1.94}], "structure": {"about": "In Å, from the slab's nearest atom, with z along the outward normal.", "cell_ang": [[10.788, 0.0, 0.0], [-5.394, 9.343, 0.0], [0.0, 0.0, 31.0]], "adsorbate": ["Ta -0.95 2.46 4.52", "C -3.62 4.06 4.51", "N -2.30 3.90 3.92", "C -2.09 4.85 2.90", "H -4.42 3.99 3.76", "H -3.80 3.30 5.27", "H -3.70 5.05 4.99", "H -1.05 4.89 2.58", "H -2.45 5.86 3.15", "H -2.72 4.58 1.97", "C -2.37 -0.15 5.06", "N -2.49 1.13 4.38", "C -3.70 1.12 3.58", "H -3.23 -0.31 5.73", "H -1.46 -0.19 5.66", "H -2.35 -0.98 4.35", "H -3.77 2.02 2.96", "H -4.60 1.06 4.21", "H -3.72 0.25 2.91", "C 1.76 3.82 3.44", "N 0.57 3.81 4.25", "C 0.44 5.11 4.90", "H 1.87 2.89 2.89", "H 2.66 3.97 4.05", "H 1.74 4.64 2.70", "H 1.32 5.32 5.52", "H -0.45 5.15 5.54", "H 0.36 5.92 4.16", "C -1.97 2.15 7.38", "N -0.86 2.46 6.49", "C 0.33 2.77 7.27", "H -2.86 1.89 6.82", "H -2.20 3.01 8.03", "H -1.71 1.31 8.04", "H 0.63 1.91 7.87", "H 1.16 3.04 6.62", "H 0.14 3.61 7.96", "C 1.65 0.78 4.24", "N 0.28 0.98 3.80", "C -0.10 -0.02 2.87", "H 1.95 1.55 4.95", "H 1.76 -0.20 4.73", "H 2.36 0.80 3.40", "H 0.48 0.16 1.88", "H 0.24 -1.03 3.15", "H -1.16 -0.02 2.67"], "nearest_atoms_of_the_slab": ["Ru 0.00 0.00 0.00", "Ru -2.70 4.67 0.00", "O -0.03 3.09 1.20", "O -2.69 -1.57 1.23", "O -5.40 3.10 1.22", "O -2.70 7.77 1.22", "Ru 0.00 4.75 0.06", "Ru 2.70 0.08 0.07", "Ru 2.69 4.67 -0.01", "Ru -3.98 2.28 0.07", "Ru 1.43 2.29 0.07", "Ru -2.71 0.07 0.06", "Ru 1.27 -2.39 0.07", "Ru -1.44 2.28 0.06", "Ru -1.27 6.96 0.07", "Ru -5.40 4.75 0.08", "Ru -5.40 -0.01 -0.02", "Ru -1.28 -2.40 0.08", "Ru 1.27 6.96 0.08", "Ru 3.96 2.29 0.08"]}}, "as_the_other_functionals_relaxed_it": {"rev-vdW-DF2": {"lattice_longer_by_percent": 0.5, "bond_from_its_H_to_Ru_ang": 1.97}, "vdW-DF2": {"lattice_longer_by_percent": 3.6, "binding": "Its H is near enough to the surface's Ru for a long or partial bond.", "distance_from_its_H_to_Ru_ang": 2.21}}, "orbital_levels_from_the_vacuum_eV": {"about": "An empty level within 1.2 eV of the vacuum is left out.", "r²SCAN+rVV10": {"free_adsorbate": {"highest_filled": -4.47}}}, "runs_below": "They are those on the slab with its adsorbate, and any that ran out of memory. The references' had like inputs, and are left out with their warnings. The first steps were stopped after six on purpose, which the DFT code can call a failure.", "run_times": ["run in the DFT code that needed more memory: 96 s on 8 vCPUs (AMD EPYC).", "relaxations with a learned potential, and not DFT (114 atoms): 52 s on one shared H100.", "search for poses with the learned potential PET-MAD-S 1.6.0 and D3 (114 atoms): 1,621 s on 16 vCPUs (Intel Xeon).", "r²SCAN+rVV10 first steps from several poses in the DFT code, 3 runs (114 atoms): 736 to 1,237 s each on 8 vCPUs (AMD EPYC, Intel Xeon).", "r²SCAN+rVV10 relaxation, 4 runs (114 atoms): 517 to 926 s each on 8 vCPUs (AMD EPYC, Intel Xeon).", "r²SCAN+rVV10 single point, 3 runs (114 atoms): 240 to 1,341 s each on 16 vCPUs (AMD EPYC, Intel Xeon).", "rev-vdW-DF2 relaxation (114 atoms): 424 s on 8 vCPUs (Intel Xeon).", "rev-vdW-DF2 single point (114 atoms): 102 s on 16 vCPUs (Intel Xeon).", "vdW-DF2 relaxation (114 atoms): 486 s on 8 vCPUs (AMD EPYC).", "vdW-DF2 single point (114 atoms): 259 s on 16 vCPUs (Intel Xeon)."]}